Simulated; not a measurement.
{"formula": "ZrTe", "space_group": "Pnma", "property": "Raman spectrum", "method": {"name": "harmonic modes at Γ, from force constants by perturbation theory in r²SCAN", "program": "The DFT code, with our own scripts for the modes and their symmetries", "known_error": "In our tests on 8 metals, half of 23 measured Raman lines were met within 2.1%, but three were 13 to 15% off."}, "notes": ["Only a few kinds of bond are examined in naming a mode's motion, so it may also stretch others.", "The lines' areas aren't calculated.", "The k-points can move a metal's low modes far: in our tests a denser mesh raised one by half in one metal, and made a large imaginary one real in another.", "The values leave out spin–orbit coupling.", "The remaining notes are on the crystal's structure and ground state.", "A real form can lie above another if it is made at high pressure or temperature. DFT can also misrank two forms, as r²SCAN puts rutile above anatase, and hcp Co above bcc."], "caution": "Some of these results are doubtful; see the notes after them.", "values": {"lines_allowed_by_symmetry": 12, "strongest_line_cm-1": null, "strongest_line_percent_of_area": null, "strongest_line_efficiency_1e-9_per_cm_per_sr": null, "total_efficiency_1e-9_per_cm_per_sr": null, "lines": [{"frequency_cm-1": 77, "symmetry": "B1g", "kinetic_energy_and_motion": "Te 59%, Zr 41%"}, {"frequency_cm-1": 99, "symmetry": "Ag", "kinetic_energy_and_motion": "Te 88%"}, {"frequency_cm-1": 100, "symmetry": "B2g", "kinetic_energy_and_motion": "Te 77%, Zr 23%"}, {"frequency_cm-1": 119, "symmetry": "Ag", "kinetic_energy_and_motion": "Te 80%, Zr 20%"}, {"frequency_cm-1": 121, "symmetry": "B3g", "kinetic_energy_and_motion": "Te 100%"}, {"frequency_cm-1": 138, "symmetry": "B3g", "kinetic_energy_and_motion": "Zr 100%"}, {"frequency_cm-1": 146, "symmetry": "B2g", "kinetic_energy_and_motion": "Te 88%"}, {"frequency_cm-1": 171, "symmetry": "B1g", "kinetic_energy_and_motion": "Zr 59%, Te 41%; stretches Zr–Te"}, {"frequency_cm-1": 186, "symmetry": "Ag", "kinetic_energy_and_motion": "Zr 91%"}, {"frequency_cm-1": 190, "symmetry": "B2g", "kinetic_energy_and_motion": "Zr 87%"}, {"frequency_cm-1": 200, "symmetry": "B2g", "kinetic_energy_and_motion": "Zr 78%, Te 22%; stretches Zr–Te"}, {"frequency_cm-1": 208, "symmetry": "Ag", "kinetic_energy_and_motion": "Zr 76%, Te 24%; stretches Zr–Te"}], "optical_modes_by_where_symmetry_allows_them": {"Raman": "4Ag + 2B1g + 4B2g + 2B3g", "infrared": "3B1u + B2u + 3B3u", "neither Raman nor infrared": "2Au"}}, "structure": {"cell": {"a": 7.438, "b": 3.812, "c": 6.993}, "sites": [["Zr", "4c", 0.0076, 0.25, 0.1876], ["Te", "4c", 0.2087, 0.25, 0.5752]], "relaxed_in": "r²SCAN", "starting_structure": "a measured one from the Crystallography Open Database"}, "ground_state": {"method": "r²SCAN", "program": "dft", "energy_above_hull_meV_per_atom": 25, "magnetic_order": "none"}, "notes_on_the_results": {"notes": ["In r²SCAN the crystal has no gap, so any laser would be in resonance.", "A separate calculation of its harmonic spectrum, by frozen waves, found no imaginary mode at its own wavevectors.", "The remaining notes are on the crystal's structure and ground state.", "The crystal lies 25 meV per atom above another structure of this formula, a measured one (COD 1541211) in space group P-6m2."]}, "run_times": {"this_property": ["r²SCAN DFPT Γ-point phonons with their ground state (8 atoms, 450 k-points): 8.0 min on 16 vCPUs (AMD EPYC)."]}}